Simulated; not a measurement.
{"formula": "SrCaO2", "space_group": "I4_1/amd", "property": "point defect", "of": {"defect": "interstitial Sr"}, "method": {"name": "r²SCAN supercell at one k-point, searched from several starting structures in PBEsol, corrected for its size, and set against HSE06's band edges", "program": "VASP 6.6.1, with our DFT code for the band edges and the permittivity, and pydefect 0.10.1 for the correction"}, "notes": ["Charges from +2 to 0 were calculated, in a supercell of 64 atoms whose images lie 10.0 Å apart. There, at one mean-value k-point, away from Γ, VASP relaxed four defect structures with PBEsol, and then, with r²SCAN, the best at each charge that the defect held. A relaxation stops, often at its first step in the second functional, once it is predicted to gain under 4 meV more in the first or 8 meV in the second, and that gain is counted. One that runs out of steps may have up to 50 meV left. The size correction (after Kumagai and Oba) uses a static permittivity of 16 to 22 by axis.", "Only its likeliest places were calculated, so a lower one may have been missed. Only the nearest neighbours are listed, so longer bonds may be left out. HSE06 often makes so wide a gap too narrow, by a few tenths of an eV or, in the widest, by over 2 eV, so levels may lie further from one edge or both than is given, and one just inside the true gap may be missed. The edges' error also passes into the formation energies of charged states, and of those with a shallow or localised carrier.", "The remaining notes are on the crystal's structure and ground state.", "The gap in r²SCAN is typically 20 to 30% too narrow, by our tests."], "caution": "Some of these results are doubtful; see the notes after them.", "values": {"host_band_gap_eV": 5.02, "stable_charges": [2, 1], "further_charges_may_be_stable": true, "transition_levels": [{"charges": "+2/+1", "above_valence_band_eV": null, "below_conduction_band_eV": null}], "formation_energy_with_fermi_level_at_valence_band_top_eV": {"+2": -1.05, "+1": null}, "formation_energy_with_fermi_level_in_mid_gap_eV": 3.97, "growth_for_these_energies": {"favours_the_defect": "most", "chemical_potentials_from_elements_at_0_K_eV": {"Sr": 0.0}, "in_equilibrium_with": ["the phases into which the crystal would decompose, in its place", "elemental Sr"]}, "opposite_growth": {"chemical_potentials_from_elements_at_0_K_eV": {"Sr": -4.85}, "in_equilibrium_with": ["the phases into which the crystal would decompose, in its place", "O₂ gas at 1000 K and 1 bar", "solid SrO from the Materials Project"], "adds_to_formation_energy_eV": 4.85}}, "structure": {"origin_choice": 2, "cell": {"a": 5, "c": 9.926}, "sites": [["Sr", "4a", 0, 0.75, 0.125], ["Ca", "4b", 0, 0.25, 0.375], ["O", "8e", 0, 0.25, 0.1351]], "relaxed_in": "r²SCAN", "starting_structure": "a calculated one from the Alexandria database"}, "ground_state": {"method": "r²SCAN", "program": "our DFT code", "energy_above_hull_meV_per_atom": 35, "magnetic_order": "none"}, "notes_on_the_results": {"notes": ["Aligned by the mean electrostatic potential, HSE06's valence-band top lies 0.73 eV below r²SCAN's, and its conduction-band bottom 0.35 eV above r²SCAN's, whose gap is 3.94 eV with the supercell's settings. Unless it is said below, a deep level stays put while those edges move, so its depth changes by that edge's shift.", "The level (+2/+1) isn't settled: at a charge of +1, the search for a trapped electron found only one that has at most a quarter of its orbital on any one atom, and whose depth this method can't give. Such a carrier can still be a small polaron that one atom shares with its neighbours. By r²SCAN or r²SCAN+rVV10, with the self-interaction taken out, most that we examined had over two thirds of their orbital on seven atoms. It isn't known whether the defect can turn negative.", "At a charge of +2, it has 4 O at 2.25 to 2.28 Å, 2 Ca at 2.69 Å and 2 Sr at 2.71 Å.", "These energies put the crystal 35 meV per atom above its competing phases of other formulas, so it is taken as level with them, which narrows the chemical potentials' range or fixes them.", "These further numbers aren't settled. A state at a charge of +1 isn't counted, since a carrier might trap itself more deeply. If it is counted, then by r²SCAN's own states, at +2, +1 and 0, (+2/+1) lies 0.03 eV below the conduction-band bottom, and (+1/0) lies 0.12 eV inside the conduction band. A carrier in a wide orbital is counted from its band edge there, and moves with it from r²SCAN to HSE06. The energy of an electron in a wide orbital depends on the cell. At its one k-point, the perfect crystal's lowest empty level lies 0.43 eV above the conduction-band bottom. At a charge of +1 the search for a trapped electron found one that is bound by 0.70 eV, but only 20% of it lies on its leading atom. The distortion that traps the electron costs 1.00 eV, so that its light would peak at 3.32 eV.", "Whether a charge more negative than +1 is stable isn't known, since that turns on an energy that this method can't give.", "These numbers aren't settled, and are only for information. With the Fermi level at the valence-band top, the formation energy came out at 3.90 eV or less at a charge of +1 and 8.89 eV or less at 0. A bound isn't a run's energy, but that of the next charge with a weakly bound carrier added.", "O₂ is taken as no richer than at 1000 K and 1 bar, and all else is at 0 K. With the Fermi level less than 0.52 eV above the valence-band top its energy is below zero, so it would form until it had pushed the Fermi level back.", "The remaining notes are on the crystal's structure and ground state.", "Another structure of this formula, one from Alexandria in space group R-3m, lies 6 meV per atom below the crystal."], "on_the_method": {"known_error": "This sort of defect wasn't checked systematically, but donors' levels deeper than 0.1 eV were 0.4 eV from measured ones on average, and anion vacancies' 0.6 eV; formation energies were 0.5 eV off for Schottky and Frenkel pairs, nearly all in halides, and a like calculation of neutral oxygen vacancies was 0.8 eV off."}}, "run_times": {"this_property": ["Our DFT code, r²SCAN single point (8 atoms, 75 k-points): 4 s on 4 vCPUs (AMD EPYC).", "Our DFT code, HSE06 single point with band energies (8 atoms, 75 k-points, bands at 1 k-point): 17 s on 16 vCPUs (AMD EPYC).", "Our DFT code, r²SCAN single point with band energies (8 atoms, 147 k-points, bands at 4 k-points): 5 s on 4 vCPUs (AMD EPYC).", "Our DFT code, r²SCAN DFPT Γ-point phonons, permittivity and Born charges with their ground state (8 atoms, 75 k-points, further k-points of its own for the field's response): 26 s on 4 vCPUs (AMD EPYC).", "pydefect, finite-size charge corrections, 12 runs: 2 to 6 s each on 4 vCPUs, summing to 40 s.", "Its runs, timed or not, include those on the perfect crystal, and any on an element, but not those behind its hull of competing phases."]}}